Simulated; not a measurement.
{"material": "amorphous Si₆₀C₄₀ at 2.417 g/cm³", "family": "covalent amorphous films", "design": {"base": "Si", "second": "C", "second_percent": 40, "third": null, "third_percent": 0, "fourth": null, "fourth_percent": 0, "packing": 96}, "nominal_atomic_percent": {"C": 40.0, "Si": 60.0}, "method": "One cell of this glass, which learned potentials quenched from the melt and DFT then relaxed. One cell's values scatter about the glass's. Springs hindered gas molecules from forming while it was hot, and where there is Si they also hinder any O from bonding to C or H. The density is an input. So fast a quench leaves far more dangling bonds than a real film has, and the composition may really crystallise or unmix. VASP then calculated the cells in r²SCAN+rVV10 at one k-point, without spin. A cell counts as relaxed if no force is over 0.15 eV/Å. A learned potential proposes how the ions follow a strain or a field, and directions in which it slides are pinned. That can leave one cell's modulus a fifth too high. The moduli are Voigt's averages, an upper bound. Neighbours are counted within 0.4 Å of the sum of their covalent radii but not across four-membered rings, and their means are over the atoms other than hydrogen. The mean bond length averages each kind of bond's median, and leaves out bonds to hydrogen. The formation energy is from the elements' crystals and molecules, whose runs had their own cutoff and k-meshes, with no correction. The electrons' responses are plain r²SCAN's. The spectrum is of independent electrons on a finer mesh, with the empty bands raised by HSE06's shift. The index is at 633 nm, from ε∞ in a finite field, with that spectrum's dispersion. A defect's absorption can pull a cell's index below √ε∞.", "check_against_measurements": {"summary": "Against measurements on deposited films, at their measured densities, this method's mean error, and its root-mean-square error in a change, were: Young's modulus 15% high and 31% (9 cases, and 4 with no value); index 31% high and 76% (10 cases, and 7 with no value); dielectric constant κ 4% low and 23% (13 cases, and 1 with no value). Over amorphous materials of all sorts, they were 1% high and 2% for 50 bond lengths, and 1% high and 13% for 53 coordination numbers. The index did no better than predicting no change. No formation energy or thermal conductivity was compared.", "properties": {"Young's modulus": {"bar": "missed, with an error in a change of 31%, against a bar of 22% and 143% for predicting no change", "least_change_taken_as_resolved": "37%"}, "dielectric constant κ": {"bar": "missed, with an error in a change of 23%, against a bar of 15% and 40% for predicting no change", "least_change_taken_as_resolved": "27%"}, "mean bond length": {"bar": "missed, with an error in a change of 2.7% among films, against a bar of 2% and 22% for predicting no change", "least_change_taken_as_resolved": "4%"}, "mean coordination number": {"bar": "missed, with an error in a change of 13% (15% among films), against a bar of 10% and 69% for predicting no change", "least_change_taken_as_resolved": "17%"}}, "failed": {"refractive index": "an error in a change of 76%, against a bar of 3.5% and 18% for predicting no change"}}, "atoms_in_the_cell": {"C": 40, "Si": 60}, "density_g_per_cm3": 2.417, "youngs_modulus_gpa": 176.525, "mean_coordination": 3.78, "mean_bond_length_angstrom": 1.997, "formation_energy_ev_per_atom": 0.249, "pressure_gpa": -4.662, "bulk_modulus_gpa": 91.896, "shear_modulus_gpa": 74.808, "failures": [], "structure_from_the_learned_potential": {"cubic_cell_side_angstrom": 11.416, "positions_angstrom": {"C": [[10.655, 4.75, 9.109], [2.176, 4.712, 1.127], [2.454, 4.744, 4.094], [1.831, 7.417, 2.377], [6.511, 1.747, 6.806], [5.179, 4.253, 11.332], [6.191, 4.498, 8.21], [3.705, 6.984, 11.071], [6.94, 7.081, 0.915], [1.01, 2.439, 2.779], [8.14, 2.626, 4.489], [2.126, 1.787, 0.138], [5.594, 7.057, 6.365], [1.494, 6.879, 8.475], [0.381, 5.573, 6.025], [6.941, 2.418, 9.67], [4.687, 6.416, 3.468], [10.976, 3.489, 0.348], [5.648, 11.242, 8.714], [8.187, 4.765, 10.898], [2.552, 7.392, 5.595], [11.305, 2.056, 5.779], [4.193, 8.516, 8.29], [2.957, 2.031, 5.096], [7.842, 11.34, 11.011], [2.162, 4.374, 9.931], [5.422, 9.511, 10.973], [4.034, 2.349, 8.96], [6.668, 7.132, 9.621], [3.275, 4.734, 7.035], [0.956, 9.603, 7.182], [4.992, 1.02, 0.008], [5.335, 4.097, 5.2], [9.054, 3.29, 7.407], [4.414, 3.147, 2.565], [7.123, 4.833, 2.536], [11.381, 6.321, 11.25], [11.109, 5.274, 2.906], [7.245, 2.315, 1.348], [2.763, 10.957, 9.643]], "Si": [[10.36, 6.654, 6.211], [7.31, 2.976, 7.938], [2.66, 3.477, 8.341], [10.142, 2.064, 10.887], [7.303, 9.73, 10.43], [6.394, 2.504, 5.119], [4.46, 1.701, 3.807], [0.676, 4.913, 4.453], [1.154, 2.079, 4.568], [6.414, 0.776, 10.153], [0.133, 8.161, 8.024], [3.516, 10.152, 4.917], [3.28, 0.567, 6.265], [3.388, 1.182, 10.395], [7.061, 10.151, 8.072], [5.526, 7.643, 11.145], [10.532, 7.895, 10.606], [10.429, 2.922, 8.673], [5.354, 2.641, 1.011], [0.804, 5.606, 9.614], [10.711, 3.49, 2.208], [1.952, 6.082, 6.819], [2.62, 3.724, 2.559], [1.831, 9.648, 10.714], [3.455, 5.127, 11.241], [9.409, 2.282, 5.81], [5.258, 10.834, 0.974], [1.415, 3.433, 11.385], [9.366, 5.185, 7.808], [11.21, 9.657, 0.648], [8.215, 3.228, 2.757], [5.414, 3.489, 9.605], [10.105, 4.921, 10.895], [8.102, 7.69, 10.891], [1.707, 11.138, 7.884], [6.813, 5.205, 0.68], [9.579, 0.008, 0.358], [4.411, 10.051, 9.373], [5.19, 5.181, 6.782], [6.026, 7.959, 8.028], [0.873, 5.996, 1.509], [1.844, 1.091, 1.73], [3.687, 11.137, 2.739], [7.506, 0.411, 1.431], [10.021, 6.788, 3.563], [0.373, 8.516, 3.053], [0.76, 1.979, 7.504], [7.904, 0.49, 6.665], [8.019, 2.881, 11.07], [5.4, 4.681, 3.391], [7.623, 6.686, 2.76], [5.962, 7.123, 4.479], [1.503, 9.034, 5.463], [2.93, 6.596, 3.858], [2.855, 7.753, 9.44], [4.955, 1.176, 7.68], [4.035, 8.238, 6.361], [2.784, 8.15, 0.88], [7.453, 5.523, 9.198], [3.446, 3.837, 5.405]]}}, "structure_relaxed_by_dft": {"cubic_cell_side_angstrom": 11.416, "positions_angstrom": {"C": [[10.646, 4.779, 9.109], [2.183, 4.71, 1.125], [2.449, 4.74, 4.099], [1.848, 7.419, 2.389], [6.517, 1.72, 6.817], [5.174, 4.249, 11.335], [6.179, 4.494, 8.219], [3.709, 6.982, 11.053], [6.951, 7.072, 0.909], [1.015, 2.432, 2.774], [8.136, 2.597, 4.481], [2.129, 1.797, 0.134], [5.594, 7.056, 6.367], [1.493, 6.9, 8.475], [0.374, 5.564, 6.027], [6.949, 2.413, 9.668], [4.703, 6.426, 3.468], [10.975, 3.49, 0.331], [5.637, 11.242, 8.717], [8.183, 4.763, 10.898], [2.544, 7.394, 5.599], [11.305, 2.022, 5.778], [4.196, 8.516, 8.284], [2.958, 2.03, 5.094], [7.824, 11.324, 11.019], [2.168, 4.378, 9.916], [5.417, 9.505, 10.973], [4.033, 2.352, 8.964], [6.671, 7.138, 9.618], [3.272, 4.736, 7.037], [0.956, 9.618, 7.162], [4.988, 1.025, 0.003], [5.333, 4.089, 5.204], [9.041, 3.318, 7.388], [4.416, 3.15, 2.57], [7.13, 4.823, 2.535], [11.401, 6.336, 11.264], [11.116, 5.263, 2.896], [7.239, 2.309, 1.34], [2.748, 10.957, 9.642]], "Si": [[10.343, 6.648, 6.22], [7.299, 2.984, 7.938], [2.651, 3.471, 8.33], [10.145, 2.066, 10.845], [7.318, 9.722, 10.402], [6.391, 2.499, 5.134], [4.459, 1.722, 3.831], [0.673, 4.923, 4.455], [1.153, 2.061, 4.565], [6.409, 0.782, 10.155], [0.12, 8.181, 7.987], [3.537, 10.152, 4.921], [3.285, 0.574, 6.272], [3.391, 1.189, 10.389], [7.023, 10.129, 8.048], [5.53, 7.633, 11.135], [10.515, 7.894, 10.62], [10.43, 2.96, 8.659], [5.35, 2.641, 1.014], [0.809, 5.613, 9.608], [10.72, 3.478, 2.193], [1.94, 6.08, 6.813], [2.621, 3.731, 2.561], [1.848, 9.672, 10.755], [3.452, 5.112, 11.231], [9.413, 2.298, 5.811], [5.273, 10.843, 0.963], [1.409, 3.455, 11.37], [9.342, 5.207, 7.806], [11.182, 9.652, 0.682], [8.21, 3.213, 2.753], [5.41, 3.483, 9.612], [10.108, 4.937, 10.9], [8.109, 7.688, 10.894], [1.702, 11.165, 7.866], [6.803, 5.188, 0.68], [9.575, 0.024, 0.313], [4.407, 10.056, 9.377], [5.175, 5.167, 6.788], [6.019, 7.954, 8.021], [0.882, 5.983, 1.525], [1.865, 1.101, 1.729], [3.705, 11.152, 2.74], [7.518, 0.4, 1.437], [10.021, 6.783, 3.534], [0.373, 8.533, 3.06], [0.748, 1.984, 7.523], [7.97, 0.527, 6.783], [8.024, 2.873, 11.073], [5.395, 4.677, 3.381], [7.638, 6.677, 2.729], [5.997, 7.072, 4.504], [1.505, 9.052, 5.462], [2.94, 6.579, 3.887], [2.857, 7.76, 9.43], [4.945, 1.183, 7.693], [4.032, 8.238, 6.351], [2.777, 8.104, 0.884], [7.452, 5.514, 9.2], [3.432, 3.84, 5.412]]}}, "run_times": ["melt and quenches on learned NEPs in LAMMPS, and an anneal on PET-MAD-S 1.6, 6 runs (100 atoms): 2,668 to 4,917 s each on 4 vCPUs (AMD EPYC, Intel Xeon).", "r²SCAN+rVV10 relaxation in VASP, 6 runs (100 atoms): 297 to 563 s each on 16 vCPUs (AMD EPYC, Intel Xeon).", "r²SCAN response to a field in VASP, with no result, 2 runs: 41 to 59 s each on 16 vCPUs (AMD EPYC, Intel Xeon).", "r²SCAN+rVV10 elastic constants in VASP, 6 runs (100 atoms): 615 to 1,050 s each on 16 vCPUs (AMD EPYC, Intel Xeon).", "HSE06 levels in VASP, 4 runs (100 atoms): 82 to 108 s each on 16 vCPUs (AMD EPYC, Intel Xeon).", "r²SCAN optical spectrum in VASP, 4 runs (100 atoms): 332 to 511 s each on 16 vCPUs (AMD EPYC, Intel Xeon).", "r²SCAN response to a field in VASP, 2 runs (100 atoms): 1,082 to 4,761 s each on 16 vCPUs (AMD EPYC).", "r²SCAN+rVV10 force constants in VASP, with no result: 464 s on 16 vCPUs (AMD EPYC).", "r²SCAN+rVV10 force constants in VASP (100 atoms): 578 s on 16 vCPUs (AMD EPYC)."]}